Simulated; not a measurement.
{"formula": "Ag3Cr(PO4)2", "space_group": "C2/m", "property": "band gap and magnetic moments under pressure", "method": {"name": "r²SCAN+U (U = 1 eV on Cr), from cells of slightly less and more volume with the shape and atoms relaxed, at 0 K", "program": "dft", "known_error": "In our tests of r²SCAN on nine mostly stiff crystals without moments, the gap's dE/d ln V was on average 1.0 eV from the measured one and its dE/dP 7 meV per GPa, though a soft crystal's error per GPa can be many times that, and those tests say nothing of a magnet's slopes."}, "notes": ["The remaining notes are on the crystal's structure and ground state.", "In our tests on oxides, the gap in r²SCAN with a U missed measured ones by 0.5 eV on average, and was about as often too wide as too narrow.", "r²SCAN+U can choose the wrong magnetic order, or give one to a crystal that really has none."], "caution": "Some of these results are doubtful; see the notes after them.", "values": {"gap_slope_with_pressure_meV_per_GPa": null, "gap_slope_with_log_volume_eV": null, "least_direct_gap_slope_with_log_volume_eV": null, "log_moment_slope_with_log_volume": null, "hydrostatic_bulk_modulus_GPa": null}, "structure": {"cell": {"a": 8.503, "b": 5.314, "c": 7.382, "beta": 95.52}, "sites": [["Ag", "2a", 0, 0, 0], ["Ag", "4i", 0.3463, 0, 0.8354], ["Cr", "2c", 0, 0, 0.5], ["P", "4i", 0.3355, 0, 0.3034], ["O", "4i", 0.2239, 0, 0.4514], ["O", "4i", 0.2454, 0, 0.1117], ["O", "8j", 0.0549, 0.265, 0.6864]], "relaxed_in": "r²SCAN+U (U = 1 eV on Cr)", "starting_structure": "a guess, made by putting other elements into another crystal's structure, and relaxing or resizing it with learned potentials"}, "ground_state": {"method": "r²SCAN+U", "program": "dft", "energy_above_hull_meV_per_atom": 3, "band_gap_eV": 2.15, "magnetic_order": "antiferromagnetic"}, "notes_on_the_results": {"notes": ["Under pressure the cell has a strain that costs next to nothing, so no slope is given.", "Its elastic constants didn't settle whether the structure is mechanically stable, and these results are for it with its symmetry kept."]}, "run_times": {"this_property": ["r²SCAN+U relaxation in a fixed cell, 7 runs (28 atoms, 112 k-points, spin-polarised): from 2.2 min (8 steps) to 3.1 min (10 steps) on 16 vCPUs (AMD EPYC), summing to 19 min."]}}